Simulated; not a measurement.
{"formula": "Eu3InO6", "space_group": "Cmc2_1", "property": "magnetic ground state among collinear orders", "method": {"name": "r²SCAN", "program": "dft", "known_error": "On compounds whose moments are Eu's in our tests, it told rightly whether a magnet has a net moment or is an antiferromagnet in 40 of 65, gave a net moment to 25 of the 51 antiferromagnets, and gave moments to all 6 that have no magnetic order. Its competing phases and elements may have used any of our builds. Put on one zero, their energies agreed within 0.13 meV per atom in nine of ten, but about one magnetic run in fifty ended in another state."}, "notes": ["The moments are spins alone, and a site's is that within a sphere whose radius is about 0.4 of its atom's shortest bond.", "A label such as Eu1 counts that element's sites, in the structure's order.", "r²SCAN puts Eu's filled 4f levels too high, which narrows the gap of a compound of divalent Eu or closes it, and its volume can be 5% too small. It also binds trivalent Eu too weakly, by about 0.6 eV for each Eu atom beyond its usual error, in our test against measurement.", "Beside the open 4f shell of trivalent Ce, Eu or Yb, the gap in r²SCAN usually opens at the 4f levels, and was 4 to 8 times too narrow in our tests on five oxides."], "caution": "Some of these results are doubtful; see the notes after them.", "structure": {"cell": {"a": 9.067, "b": 11.415, "c": 5.658}, "sites": [["Eu", "4a", 0, 0.1032, 0], ["Eu", "8b", 0.196, 0.393, 0.0467], ["In", "4a", 0, 0.3183, 0.5688], ["O", "4a", 0, 0.2814, 0.22], ["O", "4a", 0, 0.473, 0.7625], ["O", "8b", 0.1612, 0.2346, 0.7711], ["O", "8b", 0.1603, 0.0172, 0.2738]], "relaxed_in": "r²SCAN", "starting_structure": "a guess, made by putting other elements into a known structure and scaling its cell"}, "values": {"magnetic_order": "ferromagnetic", "kind_of_order_is_decided_in_this_method": true, "net_moment_μB_per_formula_unit": 18.0, "magnetisation_T": 1.43, "site_moments_μB": {"Eu1": 5.97, "Eu2": 5.95, "O1": -0.06, "O2": -0.05, "O3": -0.07, "O4": -0.13}, "list_of_orders": [{"order": "parallel spins", "energy_meV_per_magnetic_atom": 0}, {"order": "spins opposed in none of the Eu2–Eu2 pairs at 3.55 Å, none of the Eu1–Eu2 pairs at 3.66 Å, none of the Eu1–Eu1 pairs at 3.68 Å, half of the Eu1–Eu2 pairs at 3.76 Å, all of the Eu2–Eu2 pairs at 4.43 Å and none at 5.16 Å", "energy_meV_per_magnetic_atom": 4.2}, {"order": "spins opposed in half of the Eu2–Eu2 pairs at 3.55 Å, 1/4 of the Eu1–Eu2 pairs at 3.66 Å, none of the Eu1–Eu1 pairs at 3.68 Å, 1/4 of the Eu1–Eu2 pairs at 3.76 Å, half of the Eu2–Eu2 pairs at 4.43 Å and half at 5.16 Å", "energy_meV_per_magnetic_atom": 5.1}, {"order": "spins opposed in all of the Eu2–Eu2 pairs at 3.55 Å, half of the Eu1–Eu2 pairs at 3.66 Å, none of the Eu1–Eu1 pairs at 3.68 Å, half of the Eu1–Eu2 pairs at 3.76 Å, all of the Eu2–Eu2 pairs at 4.43 Å and all at 5.16 Å", "energy_meV_per_magnetic_atom": 7.4}]}, "ground_state": {"method": "r²SCAN", "program": "dft", "energy_above_hull_meV_per_atom": 51}, "notes_on_the_results": {"notes": ["By their coarse meshes of k-points, the list's energies can be several meV off.", "Another structure of this formula, one built by analogy in space group R-3, lies 16 meV per atom below the crystal.", "Its Eu has a moment of about 6 μB, which marks it as trivalent, or nearly so. The real trivalent ion has no moment in its ground state, since its orbital moment, which is left out here, cancels its spin. r²SCAN also puts its one empty majority-spin 4f level at or just above the Fermi level, which closes any real gap or makes it far too narrow.", "The pairs that O bridges at over 140° are Eu–O–Eu at 5.16 Å (164°).", "This is the lowest state found from 19 collinear starts. The list's distances and energies, per Eu, are from rougher runs with fewer k-points, on the structure relaxed from parallel spins. With the full k-points, and relaxed only where that promised a gain, the best other state lies 4.2 meV per Eu higher. The list leaves out further states, from +5.1 up."]}}